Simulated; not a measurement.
{"formula": "ReH6Cl12", "space_group": "P-1", "property": "refractive index and optical absorption", "method": {"name": "r²SCAN+rVV10 by independent particles, moved to HSE06's gap, without excitons, local fields, phonons or spin–orbit coupling", "program": "dft", "known_error": "We have no test on magnets, and in our tests on 54 other crystals with direct gaps over 1.2 eV, it missed the refractive index measured below the gap by 3% on average."}, "notes": ["Spin–orbit coupling, which is left out, may change the gap and this spectrum.", "The onsets share the error of HSE06's gap. In our one test on a magnet of a 4d or 5d metal HSE06's gap was about 2 eV wider than the measured one, and in 44 magnetic insulators of 3d metals it missed by 0.7 eV on average.", "Coordinates of k are in the reciprocal axes of the conventional cell.", "The remaining notes are on the crystal's structure and ground state.", "Without a U, the gap in r²SCAN+rVV10 of a compound with moments on an open d shell can be several times too narrow.", "The magnetic orders were compared without spin–orbit coupling, which is strong on Re, and can change which is lowest.", "r²SCAN+rVV10 can choose the wrong magnetic order, or give one to a crystal that really has none."], "caution": "Some of these results are doubtful; see the notes after them.", "values": {"refractive_index_at_long_wavelengths": 2.25, "electronic_permittivity": 5.07, "refractive_index_at_589_nm": 2.29, "refractive_index_at_589_nm_by_polarisation": {"at 12° from a": 2.08, "at 17° from b": 2.32, "nearly perpendicular to the ab plane": 2.47}, "birefringence_at_long_wavelengths": 0.513, "birefringence_at_589_nm": 0.388, "abbe_number": null, "onset_of_direct_absorption_at_1_per_μm_eV": 1.09, "onset_above_band_gap_eV": 0.04, "onset_of_direct_absorption_at_10_per_μm_eV": 1.1, "direct_absorption_at_589_nm_per_μm": 0, "efficiency_of_an_ideal_solar_cell_0.5_μm_thick_by_direct_absorption_percent": 14.6}, "structure": {"cell": {"a": 6.17, "b": 7.478, "c": 8.993, "alpha": 105.18, "beta": 97.29, "gamma": 93.75}, "sites": [["Re", "1a", 0, 0, 0], ["H", "2i", 0.0631, 0.7926, 0.4918], ["H", "2i", 0.2947, 0.6876, 0.2658], ["H", "2i", 0.3702, 0.4075, 0.6369], ["Cl", "2i", 0.1124, 0.7431, 0.8411], ["Cl", "2i", 0.1272, 0.179, 0.8521], ["Cl", "2i", 0.2374, 0.3861, 0.5069], ["Cl", "2i", 0.2515, 0.8845, 0.4945], ["Cl", "2i", 0.3349, 0.0566, 0.1526], ["Cl", "2i", 0.3708, 0.5595, 0.163]], "relaxed_in": "r²SCAN+rVV10", "starting_structure": "a calculated one from the Alexandria database"}, "ground_state": {"method": "r²SCAN+rVV10", "program": "dft", "energy_above_hull_meV_per_atom": 21, "magnetic_order": "ferromagnetic", "kind_of_order_is_decided_in_this_method": false}, "notes_on_the_results": {"notes": ["Every transition is moved up by 0.88 eV, which makes the least direct gap 1.09 eV, as in HSE06. The band gap in HSE06 is 1.06 eV, and without phonons nothing is absorbed between the two.", "The transition across r²SCAN+rVV10's least direct gap, at a point near k = (0.2, −0.48, 0.05), is weak: its Kane energy 2|p|²/m is 0.08 eV, as a mean over polarisations. No transition at that point up to 3.0 eV higher has a mean Kane energy of 1 eV. But absorption is strong just above that gap, so the transition across the least direct gap doesn't describe the edge.", "The polarisations' onsets lie close together: their spread, from where one reaches 1 per μm to where all do, is 0.03 eV.", "Up to 8 eV, the mean ε₂, smoothed by 0.1 eV, has 5 peaks, of which the lowest in energy and the most prominent are 6.6 at 1.2 eV, 4.7 at 2.8 eV, 1.6 at 6.3 eV and 1.4 at 7.1 eV.", "The mean index rises by 0.4657 from 656 to 486 nm, for an Abbe number of 2.8, which doesn't count, since the crystal absorbs at or near those wavelengths.", "Sunlight (AM1.5G) offers 45.4 mA/cm² above the band gap of 1.06 eV, of which a film 500 nm thick on a mirror, with no reflection at its front, absorbs 21.3. With only the radiative loss of a perfect absorber with that gap, a film's efficiency would be 14.6%. That is as uncertain as the absorption near the edge.", "The shift exceeds the gap that it corrects, so the strength of the absorption near the edge is uncertain. Where that absorption is strong, the index is uncertain too, even at long wavelengths. In a magnet one shift for all transitions is crude, and those within an ion's own shell, which colour many such crystals, are missing. If p, d or f levels of Re form a band edge, spin–orbit coupling mixes them, which can brighten a weak or forbidden transition, though not one that parity forbids.", "The remaining notes are on the crystal's structure and ground state.", "The crystal's relaxation began in space group R-3 with 19 atoms in the primitive cell, and didn't keep that symmetry.", "The magnetic order is undecided, since the lowest states are too close to rank with confidence."]}, "run_times": {"this_property": ["HSE06 single point with band energies (19 atoms, 24 k-points, bands at 8 k-points, spin-polarised): 91 s on 16 vCPUs (Intel Xeon).", "r²SCAN+rVV10 single point with independent-particle optics (19 atoms, 120 k-points, 60-point k-mesh for the optics, 134 bands, k·p interpolation between the k-points, spin-polarised): 65 s on 16 vCPUs (Intel Xeon).", "r²SCAN+rVV10 single point with independent-particle optics (19 atoms, 120 k-points, 1 k-point for the optics, 29 empty bands, spin-polarised): 2.2 min on 16 vCPUs (Intel Xeon).", "Together these used 77 vCPU-minutes."]}}